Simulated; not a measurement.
{"film": "amorphous SiO₂ of low density", "guest": "Ag", "charge": "0", "method": "Plane-wave PAW DFT in our DFT code, at Γ, in fixed periodic cells with one added atom of the guest. Many starts were proposed by a learned potential, and r²SCAN found every structure here, with a cutoff of 330 eV, coarse grids and a held total spin. Energies are single points at those structures, with a free spin and the program's search for lower electronic states, in r²SCAN, r²SCAN+rVV10 and PBEsol at 570 eV, and in HSE06 and DD-PBE0 at 510 eV. (The cutoffs are smooth, and the program's warnings quote their upper ends, 10% higher.) Another method may prefer another site, spin or path than r²SCAN's. DD-PBE0 is PBE0 with 1/ε∞ of exact exchange, here 0.51. A full shell with a wide gap was tested for a magnetic state only in r²SCAN. There is no spin–orbit coupling, and no thermal or zero-point term. A cell's highest filled and lowest empty Kohn–Sham levels are given where they lie at the guest, shifted for its images, which can put them outside the gap.", "cells": "The film is modelled by 5 periodic cells, with no surface, which were chosen from 12 for a low energy and a wide gap. Each was built from chosen groups, with no dangling bond, by Wooten, Winer and Weaire's bond switching on our own rough springs, at a chosen 1.8 g/cm³, so its chemistry is assumed, and a deposited film has more defects. The learned potential PET-MAD-S 1.6 then relaxed each, with or without a brief anneal, and kept whichever of 60 or more local disturbances lowered it, and r²SCAN+rVV10 relaxed it to zero stress. This record uses 2 of them.", "check_against_measurements": "This film and charge haven't been checked. In the method's main check, which it missed, singly charged ions' barriers in SiO₂ and As₂Se₃ were about a quarter too low. Six looser comparisons were from 56% too low to 31% too high, and four disputed or doubtful measurements were missed by factors of 2 to 9.", "known_errors": "Cells' barriers scatter by a median 21% of their mean. A missed chain leaves a barrier too high, and a missed site too low. Searched twice as hard from another seed, 11 barriers under 2.8 eV moved by a mean of 7% (37% at worst). Higher ones are usually too high: 11 moved by a mean of 12% (39% at worst), mostly downwards. The RPA, at r²SCAN's structures, differed from 113 full shells' barriers by a mean of 4%, and VASP's r²SCAN from 14 barriers by 1%. In cells four times as large, 9 barriers at charge +1 moved by a mean of 1.4%, and 3 other saddles weren't found again. Real films have rarer and deeper traps, and other defects, than a few small cells do.", "film_alone": {"atoms_in_a_cell": {"Si": 36, "O": 72}, "density_g_per_cm3": 1.97, "r²SCAN_permittivity_at_Γ_as_a_median_of_three_cells": {"static": 3.31, "optical": 1.98}, "gap_at_Γ_eV": {"r²SCAN": 6.48, "r²SCAN+rVV10": 6.36, "PBEsol": 5.73, "HSE06": 7.53, "DD-PBE0": 10.99}}, "definitions": "A cell's barrier is the highest top on the lowest chain of hops found that takes the guest from its lowest site to a site at least 10 Å away, and counts from the lowest site. The search, in r²SCAN, pulled the guest from the low sites in many directions, ran elastic bands between some of them, converged the saddles that mattered, and relaxed to both sides of each. The other methods were run only at the first site and r²SCAN's one or two highest tops, so they can miss their own highest. It's that atom's own barrier, with no field and no other defect. The charge is the whole cell's, and the barrier has no correction for its images. The film's strain energy is that of its atoms as they stand, with the guest taken away, over the untouched film. Its lasting change compares the last site with the first, each emptied and relaxed. Two of the film's atoms count as bonded up to 0.33 Å over their covalent radii's sum, unless both are Si, Ge, B or P and they share two or more N, O or C neighbours. A bond is listed as broken or made only if their distance also changes by over 0.5 Å, and a metal's contacts with metals, Si or Ge aren't listed.", "this_charge's_mean_energy_over_the_stablest_at_mid-gap_eV": {"r²SCAN": 0.83, "HSE06": 0.98}, "mean_barrier_eV": {"r²SCAN": 0.11, "r²SCAN+rVV10": 0.14, "PBEsol": 0.07, "HSE06": 0.11, "DD-PBE0": 0.12}, "methods_spread_percent_of_r²SCAN's": 64, "methods_agree_on_the_cells'_order": true, "rates": {"about": "log₁₀ of the rate a second of such a move, from each method's mean barrier, with an assumed prefactor of 10¹³ a second, no field, and the film and the charge unchanged. An error of 0.2 eV is 1.5 powers of ten at 400 °C.", "100 °C": {"r²SCAN": 11.5, "r²SCAN+rVV10": 11.1, "PBEsol": 12.1, "HSE06": 11.5, "DD-PBE0": 11.4, "r²SCAN's_slowest_and_fastest_cells": [11.4, 11.6]}, "400 °C": {"r²SCAN": 12.2, "r²SCAN+rVV10": 12.0, "PBEsol": 12.5, "HSE06": 12.2, "DD-PBE0": 12.1, "r²SCAN's_slowest_and_fastest_cells": [12.1, 12.2]}}, "by_cell": {"cell 1": {"search": "74 pulls and 5 bands met 33 sites and 6 converged saddles, in 2,208 force calls, until nothing was left to try.", "barrier_eV": {"r²SCAN": 0.1, "r²SCAN+rVV10": 0.17, "PBEsol": 0.06, "HSE06": 0.04, "DD-PBE0": 0.04}, "r²SCAN": {"lowest_site": {"film's_bonds_changed": "none", "neighbours_Å": "none (the nearest is O at 3.13)", "guest's_Bader_charge_e": 0.09, "cell's_moment_μB": 1.0, "guest's_Hirshfeld_moment_μB": 0.74, "highest_filled_level": {"over_the_film's_valence_edge_eV": 3.82, "share_on_the_guest": 0.75}, "lowest_empty_level": {"over_the_film's_valence_edge_eV": 4.91, "share_on_the_guest": 0.68}, "film's_strain_energy_eV": 0.0, "atoms_within_3.6_Å_of_the_guest_xyz": "O 3.12 0.10 -0.03; O -1.94 -0.91 2.60; O 1.66 -2.65 1.61"}, "highest_top": {"distance_from_the_lowest_site_Å": 8.7, "film's_bonds_changed_since_then": "none", "neighbours_Å": "none (the nearest is O at 2.94)", "guest's_Bader_charge_e": 0.06, "cell's_moment_μB": 1.0, "guest's_Hirshfeld_moment_μB": 0.83, "highest_filled_level": {"over_the_film's_valence_edge_eV": 4.12, "share_on_the_guest": 0.82}, "lowest_empty_level": {"over_the_film's_valence_edge_eV": 5.35, "share_on_the_guest": 0.73}, "film's_strain_energy_eV": 0.0, "atoms_within_3.6_Å_of_the_guest_xyz": "O -0.21 -0.21 -2.92; O -0.01 -3.21 -0.03; O 1.93 2.54 -1.63"}, "hops": [{"top_eV": 0.1, "neighbours_at_the_top_Å": "none (the nearest is O at 3.18)", "next_site_eV": 0.06, "neighbours_there_Å": "none (the nearest is O at 3.26)", "guest_moves_Å": 9.6, "film's_largest_move_Å": 0.0, "lesser_sites_passed": 3}, {"top_eV": 0.1, "top_is": "a site with next to no barrier beside it", "neighbours_at_the_top_Å": "none (the nearest is O at 2.94)", "next_site_eV": 0.03, "neighbours_there_Å": "none (the nearest is O at 3.30)", "guest_moves_Å": 6.1, "film's_largest_move_Å": 0.0, "lesser_sites_passed": 1}], "film's_bonds_changed_at_the_end": "none", "lasting_change_in_the_film_eV": 0.0}}, "cell 2": {"search": "172 pulls and 4 bands met 26 sites and 5 converged saddles, in 4,017 force calls, of which the last 3,606 gained little or nothing.", "barrier_eV": {"r²SCAN": 0.12, "r²SCAN+rVV10": 0.12, "PBEsol": 0.09, "HSE06": 0.18, "DD-PBE0": 0.19}, "r²SCAN": {"lowest_site": {"film's_bonds_changed": "none", "neighbours_Å": "none (the nearest is O at 3.19)", "guest's_Bader_charge_e": 0.09, "cell's_moment_μB": 1.0, "guest's_Hirshfeld_moment_μB": 0.76, "highest_filled_level": {"over_the_film's_valence_edge_eV": 3.79, "share_on_the_guest": 0.76}, "lowest_empty_level": {"over_the_film's_valence_edge_eV": 4.91, "share_on_the_guest": 0.69}, "film's_strain_energy_eV": 0.0, "atoms_within_3.6_Å_of_the_guest_xyz": "O 2.89 1.23 -0.54; O 1.10 -2.00 -2.58; O 1.20 1.26 3.01; O -0.23 3.04 1.68; O 1.60 -3.10 -0.26; O 0.20 -2.83 2.09"}, "highest_top": {"distance_from_the_lowest_site_Å": 10.3, "film's_bonds_changed_since_then": "none", "neighbours_Å": "none (the nearest is O at 2.91)", "guest's_Bader_charge_e": 0.11, "cell's_moment_μB": 1.0, "guest's_Hirshfeld_moment_μB": 0.7, "highest_filled_level": {"over_the_film's_valence_edge_eV": 4.38, "share_on_the_guest": 0.69}, "lowest_empty_level": {"over_the_film's_valence_edge_eV": 5.38, "share_on_the_guest": 0.6}, "film's_strain_energy_eV": 0.01, "atoms_within_3.6_Å_of_the_guest_xyz": "O -1.17 2.59 0.66; O -1.12 -2.61 -0.84; O 2.57 1.34 0.80; O 1.52 -2.78 -0.13; O 1.10 3.11 -0.51; O -2.51 1.02 2.22; Si 0.13 -3.55 -0.41"}, "hops": [{"top_eV": 0.08, "neighbours_at_the_top_Å": "none (the nearest is O at 3.27)", "next_site_eV": 0.03, "neighbours_there_Å": "none (the nearest is O at 3.15)", "guest_moves_Å": 8.2, "film's_largest_move_Å": 0.0, "lesser_sites_passed": 6}, {"top_eV": 0.12, "neighbours_at_the_top_Å": "none (the nearest is O at 2.91)", "next_site_eV": 0.0, "neighbours_there_Å": "none (the nearest is O at 3.19)", "guest_moves_Å": 4.8, "film's_largest_move_Å": 0.0}], "film's_bonds_changed_at_the_end": "none", "lasting_change_in_the_film_eV": 0.0}}}, "run_times": ["further relaxations at one charge, in r²SCAN at the searches' cutoff, in our DFT code, 2 runs (109 atoms): 67 to 68 s each on one H100.", "a stretch of the search for hops, in r²SCAN at the searches' cutoff, in our DFT code, 2 runs (109 atoms): 399 to 720 s each on one H100.", "single points in r²SCAN, with the search for lower states, in our DFT code, 4 runs (108 to 109 atoms): 155 to 441 s each on 8 vCPUs (AMD EPYC 9755).", "single points in r²SCAN, then r²SCAN+rVV10, then PBEsol, with the search for lower states, in our DFT code, 6 runs (109 atoms): 199 to 273 s each on 8 vCPUs (AMD EPYC 9755).", "single points in HSE06, then DD-PBE0, with the search for lower states, in our DFT code, 6 runs (109 atoms): 24 to 37 s each on one H100.", "relaxations of the film with the guest taken out, in r²SCAN at the searches' cutoff, in our DFT code, 2 runs (108 atoms): 55 to 57 s each on 4 vCPUs (AMD EPYC 9755)."]}